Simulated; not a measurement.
{"formula": "Tl2MoO4", "space_group": "C2", "property": "electronic permittivity and Born charges", "method": {"name": "HSE06 perturbation theory, with the ions held, on the structure from r²SCAN", "program": "dft", "known_error": "In our tests of HSE06 on 19 crystals without moments, the electronic permittivity was typically 2% from the measured one, and at worst 35% too low."}, "notes": ["The indices and the reflectance, at normal incidence, hold well below the gap and above the vibrations, and the polarisability is by Clausius and Mossotti's relation. A single permittivity is a mean over directions, and the single index and the reflectance follow from the mean electronic permittivity. The principal indices are listed lowest first, and the birefringence is their spread.", "Tensors have x along a and y in the plane of a and b, and a Born tensor is that of the atom at its site's listed position, with a row for each direction of the field. An element's sites are numbered in the structure's order.", "The structure's stability wasn't tested in HSE06.", "The values leave out spin–orbit coupling.", "The remaining notes are on the crystal's structure and ground state.", "In a wide-gap oxide of Ti, V, Nb, Ta, Mo or W, the gap in r²SCAN is typically 0 to 15% below the measured edge of absorption, by our tests.", "With spin–orbit coupling a gap in r²SCAN is usually too narrow, so it needn't be nearer the real one than the gap without."], "caution": "Some of these results are doubtful; see the notes after them.", "values": {"electronic_permittivity": 4.07, "refractive_index": 2.02, "principal_refractive_indices": [1.996, 2.001, 2.058], "birefringence": 0.062, "reflectance_below_the_gap": 0.114, "electronic_polarisability_Å3_per_formula_unit": 16.5, "electronic_permittivity_tensor": [[4.22, 0, 0.06], [0, 3.98, 0], [0.06, 0, 4.02]], "born_charges_e": [{"site": "Tl1", "mean": 2.11, "tensor": [[1.9, 0, -0.3], [0, 2.04, 0], [-0.33, 0, 2.4]]}, {"site": "Tl2", "mean": 1.86, "tensor": [[1.72, 0, -0.13], [0, 2.27, 0], [0.02, 0, 1.61]]}, {"site": "Tl3", "mean": 1.88, "tensor": [[1.71, -0.26, 0.12], [-0.06, 1.76, 0.11], [-0.01, 0.21, 2.16]]}, {"site": "Mo", "mean": 4.2, "tensor": [[4.44, 0.14, 0.03], [0.27, 4.03, -0.25], [0.26, -0.19, 4.11]]}, {"site": "O1", "mean": -1.92, "tensor": [[-2.07, 1.38, -0.13], [1.11, -2.62, -0.18], [-0.24, -0.03, -1.05]]}, {"site": "O2", "mean": -2.05, "tensor": [[-1.74, -1.0, -0.73], [-0.78, -2.67, -1.06], [-0.53, -1.03, -1.75]]}, {"site": "O3", "mean": -1.93, "tensor": [[-0.94, 0.11, -0.44], [0.07, -1.06, 0.78], [-0.35, 0.57, -3.8]]}, {"site": "O4", "mean": -2.16, "tensor": [[-3.21, 0.77, 1.36], [0.76, -1.59, -0.4], [1.03, -0.2, -1.67]]}]}, "structure": {"cell": {"a": 10.454, "b": 6.498, "c": 8.046, "beta": 91.41}, "sites": [["Tl", "2a", 0, 0, 0], ["Tl", "2b", 0, 0.0422, 0.5], ["Tl", "4c", 0.164, 0.4974, 0.8183], ["Mo", "4c", 0.1609, 0.5194, 0.3075], ["O", "4c", 0.0506, 0.726, 0.3024], ["O", "4c", 0.0841, 0.3152, 0.1973], ["O", "4c", 0.1981, 0.437, 0.5125], ["O", "4c", 0.1973, 0.0928, 0.7943]], "relaxed_in": "r²SCAN", "starting_structure": "a measured one from the Crystallography Open Database"}, "ground_state": {"method": "r²SCAN", "program": "dft", "energy_above_hull_meV_per_atom": 0, "magnetic_order": "none"}, "notes_on_the_results": {"notes": ["Those differ slightly, which adds to the error of any difference between the runs, and can by itself fail a check.", "The field's k-mesh was a little too coarse. So HSE06's response is corrected by two thirds of the change that r²SCAN shows from that mesh to a converged one, since HSE06's electronic permittivity changed by about that share in our tests. Uncorrected, the mean electronic permittivity is 4.03."]}, "run_times": {"this_property": ["HSE06 single point (14 atoms, 16 k-points): 17 s on 16 vCPUs (AMD EPYC).", "HSE06 DFPT permittivity and Born charges with their ground state (14 atoms, 16 k-points): 9.1 min on 16 vCPUs (AMD EPYC).", "r²SCAN DFPT permittivity and Born charges with their ground state (14 atoms, 16 k-points): 54 s on 16 vCPUs (AMD EPYC).", "r²SCAN DFPT permittivity and Born charges with their ground state (14 atoms, 36 k-points, further k-points of its own for the field's response): 18 s on 16 vCPUs (AMD EPYC).", "Together these used 2.8 vCPU-hours."]}}